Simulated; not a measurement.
{"material": "amorphous Ti₀.₇Si₀.₃O₁.₂₂N₀.₅₂ on 4H-SiC", "family": "amorphous insulators on GaN and silicon carbide", "design": {"channel": "4H-SiC", "host": "Ti", "guest": "Si", "share": 0.3, "nitrogen": 0.3}, "what": "one cell of amorphous Ti₀.₇Si₀.₃O₁.₂₂N₀.₅₂", "formula": "Ti28N20O50Si12", "method": "Quenched from the melt with the learned potential PET-MAD, which also gave the vibrations, and relaxed with its cell in r²SCAN (our DFT code). The gap with vibrations is from one snapshot, so its difference from the gap at rest is noisy. A gap is at Γ. It passes over one filled level for every 20 anions, and up to as many empty ones that are spread over fewer than ten atoms. The number of empty levels that are passed over is 0 in r²SCAN, 0 in HSE06, and in dielectric-dependent PBE0 0 at rest and 3 in the snapshot. So those four gaps may not all end on the same level. With no empty level passed over in each, and the same filled ones, the gaps would be 2.43, 3.39, 3.82 and 3.77 eV. Our DFT code is version 0.2.0, and VASP is version 6.6.1, in our patched build r10. PET-MAD gives forces in two ways, as the gradient of its energy and by a quicker direct prediction, which needn't agree with it. This cell was quenched with the gradient, and the glasses in the method's own check against measurements with the direct forces. The optical permittivity is from r²SCAN in VASP.", "check_against_measurements": {"summary": "Barriers for holes were compared with 18 photoemission values from three groups, mostly of simple oxides on GaN. A change of insulator within one group's values was 0.63 eV off, against 1.03 eV for predicting no change, but among the metal oxides alone it was hardly better than predicting no change. Barriers for electrons failed the same check (1.6 eV off, no better than no change), and oxynitrides, the interface's own dipole and the other properties are unchecked.", "properties": {"barrier for holes": {"bar": "missed, with an error in a change of 0.63 eV, where 0.5 was allowed and predicting no change gives 1.03", "least_change_taken_as_resolved": "0.65 eV"}}, "failed": {"barrier for electrons": "an error in a change of 1.63 eV, against a bar of 0.50 and 1.60 for predicting no change"}}, "known_limit": "Against 12 measured cases on GaN and SiC, ten of this method's conduction edges were within about 0.8 eV, as often high as low. MgO's was about 3 eV too low, and that of an oxide of Al and Ti 1.5 eV too high. So a change in the barrier for electrons between insulators was no better than predicting none.", "caveats": ["By our own rule, a cell is partly crystallised if its cations' strongest Bragg peak is over half a perfect crystal's. Glassy ones have 0.15 to 0.4 of it, and some lie between.", "The hybrid's gaps of these glasses can miss those of real films by about 2 eV either way. Silica's is 9.9 eV against a measured 8.9 (Afanas'ev and Stesmans, 2000), and MgO's barriers on GaN are 2.3 eV for holes and 0.1 for electrons, against a measured 1.2 and 2.8 (Supardan and colleagues, 2019)."], "quench_ps": 14.7, "partly_crystallised": false, "density_g_cm3": 3.227, "optical_permittivity_zz": 4.725, "gap_ev": {"r2scan": 2.427, "hse06": 3.388, "dielectric_dependent_pbe0": 3.817, "dielectric_dependent_pbe0_with_vibrations": 4.043}, "cations": {"Si": {"anions_around": 4.083, "median_bond_angstrom": 1.681}, "Ti": {"anions_around": 5.214, "median_bond_angstrom": 1.953}}, "largest_force_left_ev_angstrom": 0.045, "structure_from_learned_potential": {"lattice_angstrom": [[11.226, 0.0, 0.0], [0.0, 11.226, 0.0], [0.0, 0.0, 11.226]], "sites_fractional": [["Si", 0.5282, 0.2581, 0.5267], ["O", 0.247, 0.7212, 0.3972], ["O", 0.4444, 0.3404, 0.614], ["Ti", 0.9204, 0.0426, 0.4801], ["N", 0.8783, 0.4925, 0.1768], ["Ti", 0.0851, 0.7845, 0.358], ["O", 0.843, 0.99, 0.7449], ["O", 0.2623, 0.8193, 0.6202], ["Ti", 0.1839, 0.68, 0.5724], ["O", 0.0901, 0.7094, 0.2207], ["O", 0.246, 0.5896, 0.1012], ["O", 0.7124, 0.8384, 0.9443], ["O", 0.4094, 0.2192, 0.9424], ["Ti", 0.1096, 0.3462, 0.9041], ["N", 0.0175, 0.6618, 0.9809], ["Ti", 0.4065, 0.2914, 0.7813], ["O", 0.3218, 0.7877, 0.1692], ["Ti", 0.7197, 0.8937, 0.7896], ["O", 0.5568, 0.5435, 0.5328], ["O", 0.257, 0.378, 0.0088], ["Ti", 0.2056, 0.844, 0.7899], ["O", 0.524, 0.2061, 0.1905], ["O", 0.3009, 0.246, 0.2332], ["Ti", 0.5605, 0.6454, 0.4058], ["O", 0.7782, 0.2336, 0.784], ["Ti", 0.0215, 0.2899, 0.4524], ["N", 0.0725, 0.9418, 0.8255], ["Si", 0.0556, 0.6155, 0.8358], ["O", 0.6698, 0.582, 0.1306], ["Ti", 0.4248, 0.7813, 0.8949], ["N", 0.4568, 0.7156, 0.7358], ["N", 0.9987, 0.3797, 0.0277], ["Ti", 0.2909, 0.2242, 0.0499], ["Ti", 0.294, 0.9409, 0.1774], ["Ti", 0.4365, 0.8445, 0.6101], ["N", 0.16, 0.5067, 0.8545], ["Si", 0.7399, 0.508, 0.2308], ["Si", 0.9613, 0.3625, 0.1774], ["O", 0.4322, 0.9998, 0.584], ["O", 0.6767, 0.3686, 0.2283], ["N", 0.6995, 0.2267, 0.0187], ["O", 0.4163, 0.4819, 0.8337], ["Si", 0.5512, 0.6645, 0.1375], ["N", 0.8627, 0.3559, 0.4261], ["N", 0.0273, 0.1247, 0.3842], ["Ti", 0.5873, 0.4825, 0.912], ["Si", 0.5328, 0.0558, 0.6846], ["O", 0.3242, 0.058, 0.0605], ["O", 0.6174, 0.5554, 0.7617], ["O", 0.5802, 0.3258, 0.8313], ["Si", 0.6634, 0.2083, 0.871], ["Si", 0.6388, 0.8927, 0.0572], ["O", 0.5975, 0.156, 0.6002], ["Ti", 0.4574, 0.5657, 0.6791], ["O", 0.3966, 0.0268, 0.2782], ["N", 0.5004, 0.9107, 0.9976], ["Ti", 0.15, 0.7307, 0.0608], ["N", 0.9887, 0.0492, 0.1375], ["N", 0.0705, 0.347, 0.2816], ["N", 0.8131, 0.7583, 0.741], ["N", 0.2634, 0.7215, 0.9118], ["Ti", 0.8356, 0.1123, 0.0801], ["Ti", 0.9077, 0.5252, 0.0075], ["O", 0.6108, 0.7952, 0.1619], ["O", 0.1662, 0.9482, 0.2863], ["O", 0.9336, 0.5345, 0.8159], ["O", 0.7785, 0.1022, 0.4057], ["O", 0.0451, 0.6883, 0.479], ["Ti", 0.7669, 0.2506, 0.3495], ["Si", 0.0354, 0.0174, 0.2757], ["N", 0.7161, 0.575, 0.365], ["O", 0.1543, 0.9008, 0.0541], ["O", 0.9598, 0.9095, 0.3439], ["O", 0.1512, 0.1794, 0.974], ["O", 0.9851, 0.9161, 0.572], ["Ti", 0.784, 0.5958, 0.7613], ["O", 0.9103, 0.0959, 0.9348], ["Si", 0.6077, 0.299, 0.1135], ["Si", 0.4219, 0.1658, 0.2848], ["O", 0.506, 0.7778, 0.4794], ["Ti", 0.9118, 0.156, 0.7573], ["N", 0.3557, 0.9222, 0.8217], ["Ti", 0.3014, 0.6348, 0.2619], ["O", 0.0696, 0.3954, 0.5783], ["O", 0.2496, 0.3166, 0.7465], ["N", 0.6017, 0.0726, 0.8334], ["O", 0.7495, 0.5158, 0.9297], ["Ti", 0.7346, 0.4663, 0.4911], ["O", 0.4945, 0.6437, 0.0016], ["O", 0.8049, 0.527, 0.6167], ["Ti", 0.227, 0.3917, 0.598], ["O", 0.4484, 0.211, 0.4166], ["O", 0.022, 0.2639, 0.7968], ["O", 0.867, 0.2453, 0.201], ["N", 0.2866, 0.5494, 0.6047], ["Ti", 0.4341, 0.0372, 0.9153], ["O", 0.9413, 0.1662, 0.5915], ["N", 0.4716, 0.6252, 0.2618], ["Si", 0.2171, 0.3493, 0.3111], ["O", 0.4159, 0.1381, 0.7417], ["O", 0.723, 0.998, 0.1113], ["Ti", 0.0666, 0.0297, 0.9821], ["O", 0.2193, 0.3008, 0.4489], ["O", 0.5953, 0.9137, 0.6792], ["N", 0.0847, 0.7161, 0.7258], ["Ti", 0.961, 0.8558, 0.7153], ["O", 0.6391, 0.3251, 0.4597], ["O", 0.5317, 0.4029, 0.0496], ["Ti", 0.2917, 0.541, 0.945], ["O", 0.2794, 0.477, 0.3064]]}, "structure_after_r2scan": {"lattice_angstrom": [[11.302, -0.044, -0.148], [-0.044, 11.08, -0.185], [-0.148, -0.185, 11.335]], "sites_fractional": [["Si", 0.5404, 0.2622, 0.5266], ["O", 0.2706, 0.7422, 0.3794], ["O", 0.4584, 0.3383, 0.6199], ["Ti", 0.9105, 0.0326, 0.4813], ["N", 0.8797, 0.4956, 0.1804], ["Ti", 0.1107, 0.7842, 0.3547], ["O", 0.8281, 0.9856, 0.7634], ["O", 0.2474, 0.8128, 0.6292], ["Ti", 0.1635, 0.6715, 0.5966], ["O", 0.1092, 0.7098, 0.2153], ["O", 0.2509, 0.5903, 0.0911], ["O", 0.7602, 0.8795, 0.9749], ["O", 0.4098, 0.2184, 0.9356], ["Ti", 0.1038, 0.3373, 0.9127], ["N", 0.0159, 0.659, 0.9835], ["Ti", 0.4103, 0.2877, 0.7776], ["O", 0.3366, 0.7959, 0.1516], ["Ti", 0.6991, 0.9049, 0.8212], ["O", 0.5167, 0.5474, 0.5226], ["O", 0.2557, 0.372, 0.0042], ["Ti", 0.1925, 0.8441, 0.7952], ["O", 0.524, 0.2126, 0.1854], ["O", 0.3063, 0.2513, 0.2288], ["Ti", 0.5596, 0.6417, 0.4063], ["O", 0.7867, 0.2466, 0.793], ["Ti", 0.0352, 0.291, 0.4301], ["N", 0.057, 0.9385, 0.8294], ["Si", 0.0429, 0.6047, 0.8396], ["O", 0.6777, 0.5945, 0.1395], ["Ti", 0.4215, 0.7792, 0.8853], ["N", 0.4458, 0.715, 0.729], ["N", 0.9894, 0.3817, 0.0249], ["Ti", 0.298, 0.2195, 0.0468], ["Ti", 0.2981, 0.9467, 0.1734], ["Ti", 0.4336, 0.8383, 0.5974], ["N", 0.1471, 0.4942, 0.8511], ["Si", 0.7434, 0.5136, 0.2358], ["Si", 0.9616, 0.3657, 0.1733], ["O", 0.4282, 0.9935, 0.5742], ["O", 0.6809, 0.3716, 0.2299], ["N", 0.7015, 0.2315, 0.0196], ["O", 0.41, 0.4768, 0.8348], ["Si", 0.5562, 0.6717, 0.135], ["N", 0.8747, 0.3562, 0.4164], ["N", 0.0235, 0.1236, 0.3911], ["Ti", 0.5778, 0.4878, 0.9135], ["Si", 0.5339, 0.0528, 0.677], ["O", 0.3513, 0.0537, 0.0572], ["O", 0.6071, 0.5485, 0.7581], ["O", 0.5809, 0.3276, 0.8342], ["Si", 0.671, 0.2167, 0.8717], ["Si", 0.6507, 0.9058, 0.063], ["O", 0.5977, 0.1483, 0.591], ["Ti", 0.4485, 0.5592, 0.6734], ["O", 0.4006, 0.034, 0.279], ["N", 0.5385, 0.9032, 0.9553], ["Ti", 0.1545, 0.7306, 0.0533], ["N", 0.9799, 0.0371, 0.143], ["N", 0.078, 0.3472, 0.2697], ["N", 0.7876, 0.7578, 0.7649], ["N", 0.2566, 0.7149, 0.9052], ["Ti", 0.832, 0.1101, 0.0859], ["Ti", 0.8978, 0.5294, 0.0115], ["O", 0.6066, 0.8088, 0.1558], ["O", 0.1718, 0.9573, 0.2813], ["O", 0.9189, 0.527, 0.8244], ["O", 0.7778, 0.0978, 0.3979], ["O", 0.0652, 0.6823, 0.4677], ["Ti", 0.7722, 0.2472, 0.345], ["Si", 0.0367, 0.0139, 0.2797], ["N", 0.717, 0.5724, 0.3735], ["O", 0.1599, 0.9051, 0.0514], ["O", 0.9759, 0.9024, 0.3518], ["O", 0.1524, 0.1679, 0.9891], ["O", 0.9374, 0.8958, 0.5774], ["Ti", 0.7695, 0.5933, 0.7683], ["O", 0.908, 0.1024, 0.9441], ["Si", 0.6098, 0.3031, 0.1125], ["Si", 0.4282, 0.1746, 0.2816], ["O", 0.5209, 0.7848, 0.4741], ["Ti", 0.9066, 0.1475, 0.767], ["N", 0.3422, 0.9226, 0.8352], ["Ti", 0.3099, 0.644, 0.2502], ["O", 0.067, 0.3752, 0.5769], ["O", 0.2572, 0.3054, 0.7379], ["N", 0.6115, 0.0804, 0.8238], ["O", 0.7383, 0.5267, 0.9346], ["Ti", 0.7628, 0.4629, 0.4891], ["O", 0.5021, 0.6459, 0.9975], ["O", 0.8068, 0.5395, 0.6191], ["Ti", 0.2225, 0.3823, 0.5976], ["O", 0.4585, 0.2284, 0.4109], ["O", 0.034, 0.2435, 0.7989], ["O", 0.8704, 0.2459, 0.1988], ["N", 0.2743, 0.5424, 0.6127], ["Ti", 0.4442, 0.0387, 0.9057], ["O", 0.9184, 0.1384, 0.6038], ["N", 0.4779, 0.6319, 0.2549], ["Si", 0.224, 0.3583, 0.3028], ["O", 0.4192, 0.1252, 0.7417], ["O", 0.7038, 0.0224, 0.1389], ["Ti", 0.0564, 0.0242, 0.9874], ["O", 0.2233, 0.3096, 0.438], ["O", 0.5786, 0.9081, 0.688], ["N", 0.0644, 0.7073, 0.732], ["Ti", 0.9316, 0.8495, 0.7245], ["O", 0.6559, 0.3278, 0.4701], ["O", 0.5352, 0.4085, 0.0509], ["Ti", 0.2839, 0.5361, 0.9356], ["O", 0.2839, 0.4877, 0.3007]]}, "run_times": ["r²SCAN and HSE06 on the channel's crystal in our DFT code (8 atoms): 8 s on 16 vCPUs (Intel Xeon).", "melt and quench of the insulator on the channel with PET-MAD, 10 runs (288 atoms): 726 to 2,466 s each on 16 vCPUs (AMD EPYC, Intel Xeon).", "r²SCAN relaxation of the stack in our DFT code, 10 runs (384 atoms): 196 to 513 s each on 16 vCPUs (AMD EPYC, Intel Xeon).", "melt, quench and vibrations of the glass with PET-MAD, on its energy's gradient, 6 runs (110 atoms): 3,798 to 5,255 s each on 4 vCPUs (AMD EPYC, Intel Xeon).", "r²SCAN relaxation of the glass in our DFT code, 6 runs (110 atoms): 140 to 404 s each on 16 vCPUs (AMD EPYC, Intel Xeon).", "levels of the glass in our DFT code, once with HSE06 and twice with dielectric-dependent PBE0, 6 runs (110 atoms): 355 to 1,153 s each on 16 vCPUs (AMD EPYC, Intel Xeon)."]}